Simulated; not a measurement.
{"formula": "CaC2", "space_group": "I4/mmm", "property": "vacancy", "of": {"defect": "Ca vacancy", "charge": 0}, "method": {"name": "r²SCAN supercell, relaxed in a fixed cell", "program": "dft", "known_error": "In 25 pure metals the vacancy's energy was 0.3 eV from the measured one on average and up to 1.1 eV off, and five vacancies other than O's in compounds with a gap were 0.2 to 1.1 eV too low; no alloy or metallic compound was checked, and of magnetic compounds only two oxides, whose O vacancies were 0.3 and 0.9 eV too high."}, "notes": ["It is in a supercell of 60 atoms that repeats every 10.8 Å.", "In the compound the chemical potential of Ca is at most its element's, and wherever it is lower, the vacancy costs less by as much.", "Only the neutral defect was calculated, though in a crystal with a gap a charged one may cost less.", "The remaining notes are on the crystal's structure and ground state.", "The gap in r²SCAN is typically 20 to 30% too narrow, by our tests."], "caution": "Some of these results are doubtful; see the notes after them.", "values": {"formation_energy_with_its_atom_put_in_its_element_eV": 4.33, "element_as": "fcc Ca (space group Fm-3m)", "change_of_net_moment_muB": 0.0}, "structure": {"cell": {"a": 3.866, "c": 6.393}, "sites": [["Ca", "2a", 0, 0, 0], ["C", "4e", 0, 0, 0.4021]], "relaxed_in": "r²SCAN", "starting_structure": "a calculated one from the Materials Project"}, "ground_state": {"method": "r²SCAN", "program": "dft", "energy_above_hull_meV_per_atom": 94, "magnetic_order": "none"}, "notes_on_the_results": {"notes": ["With no atom moved, it would take 9.15 eV in a run without spin, and perhaps far less with spin.", "Relaxing moves the nearest atoms: 10 C by between 0.84 Å inwards and 0.69 Å outwards. The distances that shorten by 0.4 Å or more, to under 3.6 Å, are 1 C–C from 3.36 to 1.37 Å, 1 C–Ca from 3.82 to 3.17 Å, 2 C–C from 4.21 to 2.61 Å, 1 C–C from 4.21 to 3.34 Å, 4 C–C from 3.87 to 3.42 Å and 1 C–C from 4.06 to 3.53 Å. One further C atom moves by 1.1 Å.", "The crystal's gap in r²SCAN is 1.66 eV, and the vacancy leaves no level deep in it, and no free electrons or holes.", "One Ca lies 6.9 Å away, about as far as the supercell reaches, yet its bond to one C, which is 4.6 Å from the defect, goes from 2.80 to 2.93 Å. So the distortion may be that of the defect and its copies together, and a lone one's may differ. A learned potential (PET-OMat) gave DFT its first guess. It also pushed the atoms around this vacancy to look for other minima, and the lowest that it reached in that way led DFT to the form that counts. Such a search can miss a still lower one. Also relaxed: the same site from the undistorted crystal, 4.48 eV higher (its largest move is Ca's 0.13 Å)."]}, "run_times": {"this_property": ["The learned potential PET-OMat, relaxations of a supercell with a vacancy (59 atoms, 1 defect position): 2.4 min on 16 vCPUs (AMD EPYC).", "r²SCAN relaxation in a fixed cell, 4 runs (2×2×2 k-mesh): from 17 s (59 atoms, 6 steps) to 75 s (60 atoms, 22 steps) on 16 vCPUs (AMD EPYC), summing to 2.3 min.", "r²SCAN single point, 6 runs: from 13 s (59 atoms, 2×2×2 k-mesh, spin-polarised) to 33 s (60 atoms, 3×3×3 k-mesh) on 16 vCPUs (AMD EPYC), summing to 2.2 min.", "r²SCAN single point, 3 runs: from 4 s (3 atoms, 160 k-points) to 19 s (59 atoms, 2×2×2 k-mesh) on 4 vCPUs (AMD EPYC), summing to 28 s.", "Together these used 1.9 vCPU-hours.", "Its runs, timed or not, include those on the perfect crystal, but not any shared ones behind its element's energy."]}}